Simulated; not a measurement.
{"formula": "Ca2IrInN", "space_group": "P4/mmm", "property": "relaxed structure and formation energy", "method": {"name": "r²SCAN", "program": "dft", "known_error": "On compounds other than oxides and halides in our tests, it missed measured formation enthalpies by 0.06 eV per atom and volumes by 1.6% on average. Its competing phases and elements may have used any of our builds. Put on one zero, their energies agreed within 0.13 meV per atom in nine of ten, but about one magnetic run in fifty ended in another state."}, "notes": ["A learned potential took the relaxation's first steps, and DFT finished it. No distortion of lower symmetry was looked for, except any that an order of spins or orbitals brings, so the crystal may be unstable against one.", "The values with spin–orbit coupling rest on a further run, with no atom moved. All the others leave it out.", "The hull is built from a list of measured and predicted phases of these elements, in the same method. Most of those were relaxed by a learned potential and then loosely by DFT, which in a few left the potential's cell as it was.", "In our tests the cohesive energies of 22 transition metals missed by 0.4 eV per atom on average, and a compound carries its elements' errors in proportion.", "The states at the Fermi level are averaged over about 0.1 eV.", "The formation energy is relative to fcc Ca, fcc Ir, tetragonal In and N₂ molecules.", "Our list of phases has no other structure of this formula, so none was compared."], "values": {"formation_energy_eV_per_atom": -0.655, "energy_above_hull_meV_per_atom": 83, "cohesive_energy_eV_per_atom": 4.35, "band_gap_eV": 0.0, "states_at_fermi_level_per_eV_per_atom": 0.52, "unenhanced_sommerfeld_coefficient_mJ_per_K2_per_mol_of_atoms": 1.21, "density_g_per_cm3": 6.69, "volume_Å3_per_atom": 19.93, "magnetic_order": "none", "formation_energy_with_spin_orbit_eV_per_atom": -0.654, "band_gap_with_spin_orbit_eV": 0.0, "states_at_fermi_level_with_spin_orbit_per_eV_per_atom": 0.53, "dimensions_of_bonding": 3, "is_polar": false, "nearest_neighbours_Å": {"Ir–N": 1.9, "Ca–N": 2.56, "Ca–In": 3.19}, "neighbours": {"Ca": "2 N at 2.56 Å (180° apart), 4 Ir at 3.19 Å and 4 In at 3.19 Å", "Ir": "2 N at 1.90 Å (180° apart), 8 Ca at 3.19 Å and 4 In at 3.62 Å", "In": "8 Ca at 3.19 Å and 4 Ir at 3.62 Å", "N": "2 Ir at 1.90 Å (180° apart) and 4 Ca at 2.56 Å [NIr₂Ca₄ octahedron]"}, "shortest_distances_of_other_pairs_Å": {"Ca–Ca": 3.62, "Ir–Ir": 3.8, "In–In": 3.8}, "lowest_mixture_of_other_formulas": [{"formula": "Ca2InN", "space_group": "Cmcm", "share_of_atoms": 0.48, "formation_energy_eV_per_atom": -0.838, "structure_is_from": "the Materials Project"}, {"formula": "CaIrN", "space_group": "P4_2/mmc", "share_of_atoms": 0.24, "formation_energy_eV_per_atom": -0.755, "structure_is_from": "OQMD"}, {"formula": "CaIrIn2", "space_group": "Pnma", "share_of_atoms": 0.16, "formation_energy_eV_per_atom": -0.56, "structure_is_from": "the Materials Project"}, {"formula": "CaIr2", "space_group": "P6_3/mmc", "share_of_atoms": 0.12, "formation_energy_eV_per_atom": -0.545, "structure_is_by_analogy": true}], "energy_above_that_mixture_meV_per_atom": 83}, "structure": {"cell": {"a": 5.121, "c": 3.8}, "sites": [["Ca", "2e", 0, 0.5, 0.5], ["Ir", "1a", 0, 0, 0], ["In", "1c", 0.5, 0.5, 0], ["N", "1b", 0, 0, 0.5]], "relaxed_in": "r²SCAN", "before_relaxation": {"source": "a calculated one from the Alexandria database", "space_group": "P4/mmm", "cell": {"a": 5.158, "c": 3.833}, "sites": [["Ca", "2e", 0, 0.5, 0.5], ["Ir", "1a", 0, 0, 0], ["In", "1c", 0.5, 0.5, 0], ["N", "1b", 0, 0, 0.5]]}}, "notes_on_the_results": {"notes": ["No lower state came from starting with parallel or opposed spins. The first, coarse run had moments, which died in the relaxation."]}, "run_times": {"relaxation_and_ground_state": ["The learned potential PET-MAD, first guess at the structure, which DFT may not use (5 atoms): 10 s on 4 vCPUs (Intel Xeon).", "r²SCAN single point, 11 runs: from 6 s (5 atoms, 96 k-points, spin-polarised) to 39 s (10 atoms, 192 k-points, spin-polarised, light settings) on 4 vCPUs (AMD EPYC), summing to 2.5 min.", "r²SCAN relaxation, 3 runs (5 atoms): from 15 s (882 k-points, 3 steps) to 17 s (350 k-points, spin-polarised, 5 steps) on 4 vCPUs (AMD EPYC), summing to 48 s.", "r²SCAN single point with band energies (5 atoms, 432 k-points, bands at 213 k-points): 18 s on 4 vCPUs (AMD EPYC).", "r²SCAN single point with density of states (5 atoms, 250 k-points, 2,000-point k-mesh for the density of states): 16 s on 4 vCPUs (AMD EPYC).", "r²SCAN+SOC single point with density of states (5 atoms, 250 k-points, 2,000-point k-mesh for the density of states): 11 s on 16 vCPUs (AMD EPYC).", "Together these used 19 vCPU-minutes."]}}